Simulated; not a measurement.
{"material": "amorphous Si₆₄C₂₉O₇ at 2.610 g/cm³", "family": "covalent amorphous films", "design": {"base": "Si", "second": "O", "second_percent": 7, "third": "C", "third_percent": 29, "fourth": null, "fourth_percent": 0, "packing": 105}, "nominal_atomic_percent": {"C": 29.0, "O": 7.0, "Si": 64.0}, "method": "One cell of this glass, which learned potentials quenched from the melt and DFT then relaxed. One cell's values scatter about the glass's. Springs hindered gas molecules from forming while it was hot, and O from bonding to C or H. The density is an input. So fast a quench leaves far more dangling bonds than a real film has, and the composition may really crystallise or unmix. VASP then calculated the cells in r²SCAN+rVV10 at one k-point, without spin. A cell counts as relaxed if no force is over 0.15 eV/Å. A learned potential proposes how the ions follow a strain or a field, and directions in which it slides are pinned. That can leave one cell's modulus a fifth too high. The moduli are Voigt's averages, an upper bound. Neighbours are counted within 0.4 Å of the sum of their covalent radii but not across four-membered rings, and their means are over the atoms other than hydrogen. The mean bond length averages each kind of bond's median, and leaves out bonds to hydrogen. The formation energy is from the elements' crystals and molecules, whose runs had their own cutoff and k-meshes, with no correction. The electrons' responses are plain r²SCAN's. The spectrum is of independent electrons on a finer mesh, with the empty bands raised by HSE06's shift. The index is at 633 nm, from ε∞ in a finite field, with that spectrum's dispersion. A defect's absorption can pull a cell's index below √ε∞.", "check_against_measurements": {"summary": "Against measurements on deposited films, at their measured densities, this method's mean error, and its root-mean-square error in a change, were: Young's modulus 15% high and 31% (9 cases, and 4 with no value); index 31% high and 76% (10 cases, and 7 with no value); dielectric constant κ 4% low and 23% (13 cases, and 1 with no value). Over amorphous materials of all sorts, they were 1% high and 2% for 50 bond lengths, and 1% high and 13% for 53 coordination numbers. The index did no better than predicting no change. No formation energy or thermal conductivity was compared.", "properties": {"Young's modulus": {"bar": "missed, with an error in a change of 31%, against a bar of 22% and 143% for predicting no change", "least_change_taken_as_resolved": "37%"}, "dielectric constant κ": {"bar": "missed, with an error in a change of 23%, against a bar of 15% and 40% for predicting no change", "least_change_taken_as_resolved": "27%"}, "mean bond length": {"bar": "missed, with an error in a change of 2.7% among films, against a bar of 2% and 22% for predicting no change", "least_change_taken_as_resolved": "4%"}, "mean coordination number": {"bar": "missed, with an error in a change of 13% (15% among films), against a bar of 10% and 69% for predicting no change", "least_change_taken_as_resolved": "17%"}}, "failed": {"refractive index": "an error in a change of 76%, against a bar of 3.5% and 18% for predicting no change"}}, "atoms_in_the_cell": {"C": 29, "O": 7, "Si": 64}, "density_g_per_cm3": 2.61, "youngs_modulus_gpa": 190.753, "mean_coordination": 3.82, "mean_bond_length_angstrom": 2.034, "formation_energy_ev_per_atom": -0.052, "pressure_gpa": -3.304, "static_dielectric_constant": 15.561, "refractive_index": 3.32, "bulk_modulus_gpa": 109.127, "shear_modulus_gpa": 78.91, "electronic_dielectric_constant": 11.307, "hse06_gap_between_levels_at_gamma_ev": 0.92, "failures": [], "structure_from_the_learned_potential": {"cubic_cell_side_angstrom": 11.283, "positions_angstrom": {"C": [[11.205, 5.925, 6.389], [4.839, 5.073, 4.1], [5.822, 1.537, 6.679], [0.41, 8.255, 4.575], [7.528, 9.137, 10.217], [3.086, 7.093, 6.127], [4.188, 10.302, 6.124], [7.793, 11.192, 8.116], [1.316, 10.784, 5.33], [5.531, 8.162, 8.002], [6.754, 10.738, 4.279], [1.961, 5.646, 4.082], [7.436, 10.376, 6.858], [4.89, 10.954, 9.306], [9.906, 10.66, 4.535], [2.889, 8.493, 8.477], [8.367, 1.725, 5.842], [9.125, 8.441, 2.509], [7.778, 6.082, 1.548], [7.33, 6.06, 9.653], [2.888, 1.462, 7.482], [4.75, 8.116, 10.834], [5.024, 2.676, 9.468], [1.329, 4.362, 1.269], [10.707, 6.205, 2.555], [7.12, 0.767, 10.987], [9.844, 7.697, 10.864], [7.976, 2.934, 8.778], [9.051, 7.976, 7.888]], "O": [[6.022, 4.615, 7.664], [7.149, 3.663, 0.076], [4.117, 5.765, 8.857], [2.163, 6.995, 1.474], [9.036, 7.146, 5.12], [5.349, 5.544, 11.095], [8.588, 5.294, 7.157]], "Si": [[2.964, 2.019, 4.058], [1.279, 6.824, 5.377], [5.848, 11.138, 0.846], [0.741, 10.59, 1.918], [4.644, 1.25, 8.145], [2.847, 6.676, 7.962], [7.307, 7.893, 2.15], [10.116, 4.504, 3.197], [10.113, 2.225, 6.283], [8.416, 7.57, 9.6], [6.306, 8.892, 0.318], [5.406, 6.674, 9.761], [10.179, 7.538, 3.757], [3.134, 3.99, 0.917], [7.513, 1.626, 7.496], [3.517, 2.343, 10.596], [3.887, 8.504, 3.267], [9.836, 2.352, 8.948], [4.487, 9.11, 9.229], [0.193, 7.032, 10.103], [0.652, 5.757, 8.112], [1.268, 8.933, 9.277], [7.848, 4.715, 2.922], [7.54, 4.741, 8.31], [6.753, 2.672, 5.347], [6.562, 2.721, 2.972], [9.511, 6.995, 1.296], [7.216, 8.542, 7.227], [6.954, 5.301, 0.051], [1.702, 9.544, 3.853], [3.31, 8.157, 0.962], [1.379, 5.046, 10.804], [10.526, 9.289, 7.862], [6.126, 8.936, 3.904], [2.874, 0.283, 5.956], [11.136, 9.668, 5.656], [11.245, 0.745, 4.782], [1.046, 1.429, 2.827], [8.291, 11.126, 5.311], [8.77, 0.399, 0.779], [1.799, 1.631, 9.081], [0.62, 3.653, 9.02], [4.421, 3.659, 3.003], [6.812, 2.489, 10.238], [6.5, 5.081, 4.815], [3.884, 0.098, 10.929], [2.023, 9.944, 0.051], [1.886, 3.907, 4.969], [9.518, 6.599, 6.734], [1.282, 5.875, 2.342], [4.601, 4.132, 8.356], [9.565, 11.154, 8.822], [3.649, 6.378, 4.427], [2.649, 3.335, 7.246], [5.82, 11.041, 5.971], [7.141, 7.318, 5.291], [9.245, 9.684, 10.802], [0.001, 3.119, 1.662], [10.622, 1.67, 11.195], [3.959, 8.653, 6.855], [9.742, 10.213, 2.659], [6.807, 10.786, 9.619], [10.929, 4.233, 5.427], [6.885, 0.454, 2.737]]}}, "structure_relaxed_by_dft": {"cubic_cell_side_angstrom": 11.283, "positions_angstrom": {"C": [[11.204, 5.934, 6.408], [4.809, 5.032, 4.14], [5.826, 1.531, 6.669], [0.392, 8.257, 4.567], [7.547, 9.155, 10.22], [3.081, 7.083, 6.135], [4.195, 10.289, 6.125], [7.807, 11.189, 8.117], [1.308, 10.793, 5.304], [5.536, 8.139, 8.031], [6.738, 10.725, 4.267], [1.944, 5.656, 4.082], [7.445, 10.361, 6.856], [4.894, 10.962, 9.327], [9.893, 10.659, 4.521], [2.896, 8.478, 8.497], [8.36, 1.717, 5.81], [9.095, 8.447, 2.523], [7.768, 6.08, 1.548], [7.352, 6.064, 9.652], [2.916, 1.478, 7.415], [4.759, 8.124, 10.852], [5.03, 2.673, 9.467], [1.306, 4.348, 1.287], [10.702, 6.214, 2.553], [7.149, 0.773, 10.995], [9.859, 7.729, 10.878], [7.992, 2.922, 8.761], [9.073, 7.988, 7.898]], "O": [[6.037, 4.612, 7.67], [7.151, 3.67, 0.066], [4.117, 5.757, 8.839], [2.182, 6.97, 1.452], [9.027, 7.133, 5.115], [5.336, 5.542, 11.065], [8.578, 5.309, 7.145]], "Si": [[2.945, 2.02, 3.979], [1.274, 6.837, 5.379], [5.866, 11.13, 0.857], [0.718, 10.6, 1.894], [4.653, 1.254, 8.136], [2.84, 6.661, 7.971], [7.285, 7.878, 2.161], [10.1, 4.526, 3.255], [10.092, 2.252, 6.272], [8.433, 7.578, 9.61], [6.327, 8.885, 0.325], [5.423, 6.696, 9.733], [10.152, 7.535, 3.765], [3.103, 3.958, 0.901], [7.509, 1.618, 7.474], [3.502, 2.326, 10.575], [3.855, 8.489, 3.284], [9.865, 2.324, 8.82], [4.49, 9.116, 9.249], [0.196, 7.02, 10.104], [0.619, 5.727, 8.143], [1.27, 8.919, 9.291], [7.848, 4.736, 2.931], [7.56, 4.74, 8.317], [6.752, 2.689, 5.343], [6.568, 2.744, 2.962], [9.508, 7.009, 1.308], [7.236, 8.536, 7.251], [6.948, 5.308, 0.041], [1.673, 9.547, 3.829], [3.318, 8.147, 0.962], [1.399, 5.046, 10.82], [10.532, 9.313, 7.865], [6.102, 8.925, 3.911], [2.883, 0.277, 5.911], [11.133, 9.663, 5.646], [11.221, 0.75, 4.781], [0.974, 1.451, 2.827], [8.281, 11.105, 5.309], [8.759, 0.436, 0.815], [1.837, 1.645, 9.003], [0.627, 3.611, 9.065], [4.416, 3.668, 2.967], [6.819, 2.495, 10.232], [6.5, 5.049, 4.815], [3.903, 0.118, 10.975], [2.03, 9.938, 0.051], [1.904, 3.914, 4.949], [9.511, 6.61, 6.733], [1.271, 5.873, 2.346], [4.621, 4.126, 8.353], [9.577, 11.173, 8.83], [3.643, 6.353, 4.44], [2.722, 3.344, 7.179], [5.828, 11.031, 5.976], [7.067, 7.294, 5.329], [9.257, 9.711, 10.826], [11.21, 3.179, 1.723], [10.699, 1.651, 0.038], [3.958, 8.636, 6.867], [9.744, 10.185, 2.654], [6.822, 10.792, 9.617], [10.958, 4.241, 5.445], [6.888, 0.466, 2.752]]}}, "run_times": ["melt and quenches on learned NEPs in LAMMPS, and an anneal on PET-MAD-S 1.6, 6 runs (100 atoms): 3,267 to 4,605 s each on 4 vCPUs (AMD EPYC, Intel Xeon).", "r²SCAN+rVV10 relaxation in VASP, 6 runs (100 atoms): 281 to 550 s each on 16 vCPUs (AMD EPYC, Intel Xeon).", "r²SCAN response to a field in VASP, 3 runs (100 atoms): 1,074 to 1,686 s each on 16 vCPUs (AMD EPYC, Intel Xeon).", "r²SCAN+rVV10 force constants in VASP, 3 runs (100 atoms): 410 to 743 s each on 16 vCPUs (AMD EPYC, Intel Xeon).", "r²SCAN+rVV10 elastic constants in VASP, 6 runs (100 atoms): 646 to 1,112 s each on 16 vCPUs (AMD EPYC, Intel Xeon).", "HSE06 levels in VASP, 4 runs (100 atoms): 109 to 145 s each on 16 vCPUs (AMD EPYC, Intel Xeon).", "r²SCAN optical spectrum in VASP, 4 runs (100 atoms): 263 to 665 s each on 16 vCPUs (AMD EPYC, Intel Xeon).", "r²SCAN response to a field in VASP, with no result: 52 s on 16 vCPUs (AMD EPYC)."]}